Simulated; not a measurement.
{"formula": "BaEr2ZnO5", "space_group": "Pnma", "property": "the electronic and static permittivities, Born charges and optical vibrations at Γ", "method": {"name": "the dielectric response, starting from the crystal as relaxed in r²SCANh", "program": "our DFT code", "run_in": "r²SCANh", "as_run": ["Our DFT code calculated the response to a field and the vibrations at Γ by perturbation theory in r²SCANh, for the relaxed crystal. The force constants come from a coarser k-mesh than usual, and are corrected by the change that r²SCAN shows between the two."], "by_quantity": ["birefringence: r²SCANh, of the electrons alone, at long wavelengths; in size", "refractive index: r²SCANh, of the electrons alone, at long wavelengths"], "in_general": "Perturbation theory gives the electronic permittivity and, except in most magnets, the Born charges. Where it can't take the ground state's functional, another stands in. Harmonic vibrations give the ions' part. Against measurements, r²SCAN's electronic permittivity was typically 5% off (HSE06's 2%), at worst 31% high or 66% low, and the top frequency 3%. Across 120 crystals, r²SCAN's static permittivity was typically 4% off below 20, and 21% above. Our DFT code gives the electrons' response and force constants. A repeat uses VASP. Our own scripts take slopes where runs give only forces or Berry phases, impose symmetry and sum rules, find the modes, and apply Gonze and Lee's formulas.", "caveats": ["Our PAW files hold the 4f electrons of Er in the core, as those of a trivalent ion, so its 4f moments and levels are left out unless a method treats that shell by name."]}, "notes": ["Our DFT code calculated the response to a field and the vibrations at Γ by perturbation theory in r²SCANh, for the relaxed crystal. The force constants come from a coarser k-mesh than usual, and are corrected by the change that r²SCAN shows between the two."], "values": {"electronic_permittivity": 3.99, "static_permittivity": 17.7, "refractive_index": 1.998, "birefringence": 0.014, "lowest_optical_vibration_at_Γ_in_cm⁻¹": 55, "highest_vibration_at_Γ_without_the_longitudinal_shift_in_cm⁻¹": 625, "highest_vibration_at_Γ_with_the_longitudinal_shift_in_cm⁻¹": 625}, "structure": {"cell": {"a": 12.203, "b": 5.651, "c": 6.985}, "sites": [["Ba", "4c", 0.1007, 0.25, 0.0776], ["Er", "4c", 0.2079, 0.25, 0.6208], ["Er", "4c", 0.4257, 0.25, 0.9005], ["Zn", "4c", 0.3493, 0.25, 0.3091], ["O", "4c", 0.3984, 0.25, 0.5771], ["O", "8d", 0.066, 0.5014, 0.6643], ["O", "8d", 0.2249, 0.0003, 0.3604]], "relaxed_in": "r²SCANh", "starting_structure": "a measured one from the Crystallography Open Database"}, "notes_on_the_results": {"notes": ["Electronic permittivity ε∞, with the ions held: 4.02 along a, 3.99 along b and 3.96 along c, with a mean of 3.99. Well below the gap and above the vibrations, the mean gives a refractive index of 1.998, and the birefringence is 0.014.", "Born charges in e, as means over directions, with their range over an element's sites: Ba +2.76, Er +3.66 to +3.77, Zn +2.08, O −2.48 to −2.42.", "Static permittivity, with the ions free and the cell held: 16.8 along a, 18.9 along b and 17.2 along c, with a mean of 17.7. Of the 13.7 that the ions add to the mean, 1.92 comes from the vibration at 284 cm⁻¹ (kinetic energy 79% O and 12% Er), 1.81 from that at 229 cm⁻¹ (90% O) and 1.81 from that at 301 cm⁻¹ (79% O and 16% Zn). The lowest vibration that adds 0.1 or more is at 75 cm⁻¹ (70% Ba and 26% Er), and adds 0.13. The polar vibrations' mean frequency, weighted by what each adds and taken over inverse squares, is 175 cm⁻¹.", "Optical vibrations at Γ, without the longitudinal shift, run from 55 to 625 cm⁻¹, and number 105. The lowest one's kinetic energy is 53% Er, 21% Ba and 17% O, and the highest one's 99% O. With the field that a long polar wave brings, the polar vibrations reach 623 cm⁻¹ at most, so the highest frequency is still the 625 of one that isn't polar."]}, "run_times": {"this_calculation": ["Our DFT code, r²SCANh DFPT Γ-point phonons with their ground state (36 atoms, 8 k-points): 66 min on 16 vCPUs (AMD EPYC).", "Our DFT code, r²SCAN DFPT Γ-point phonons with their ground state, 2 runs (36 atoms): 6.3 min (8 k-points) and 10 min (24 k-points) on 16 vCPUs (AMD EPYC).", "Our DFT code, r²SCANh single point (36 atoms, 8 k-points): 7.0 min on 16 vCPUs (Intel Xeon).", "Our DFT code, r²SCANh DFPT permittivity and Born charges with their ground state (36 atoms, 8 k-points): 9.2 min on 16 vCPUs (AMD EPYC).", "Together these used 26 vCPU-hours."]}}